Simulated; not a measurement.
{"formula": "In3GaO6", "space_group": "R-3", "property": "dielectric response", "method": {"name": "r²SCAN perturbation theory, at 0 K", "program": "dft", "known_error": "In our tests against measurements, in r²SCAN, electronic permittivities of main-group and closed-shell compounds were typically 4% too high (65 crystals), and static ones under 20 were 4% off (85, mostly measured at room temperature)."}, "notes": ["The indices and the reflectance, at normal incidence, hold well below the gap and above the vibrations, and the polarisability is by Clausius and Mossotti's relation. A single permittivity is a mean over directions, and the single index and the reflectance follow from the mean electronic permittivity. The principal indices are listed lowest first, and the birefringence is their spread.", "Tensors have x along a and y in the plane of a and b, and a Born tensor is that of the atom at its site's listed position, with a row for each direction of the field. An element's sites are numbered in the structure's order.", "The listed frequencies are harmonic, at Γ and transverse, with each degenerate set given once. Stability away from Γ wasn't calculated.", "The remaining notes are on the crystal's structure and ground state.", "The gap of an oxide of Zn, Cd, In or tetravalent Sn in r²SCAN is often half the real one."], "structure": {"cell": {"a": 8.94, "c": 10.577}, "sites": [["In", "18f", 0.0426, 0.2667, 0.2067], ["Ga", "3a", 0, 0, 0], ["Ga", "3b", 0, 0, 0.5], ["O", "18f", 0.0241, 0.2036, 0.4026], ["O", "18f", 0.0267, 0.185, 0.883]], "relaxed_in": "r²SCAN", "starting_structure": "a calculated one from the Alexandria database"}, "values": {"static_permittivity": 11.4, "electronic_permittivity": 4.23, "ionic_permittivity": 7.12, "refractive_index": 2.06, "principal_refractive_indices": [2.038, 2.067, 2.067], "birefringence": 0.03, "reflectance_below_the_gap": 0.12, "electronic_polarisability_Å3_per_formula_unit": 15.1, "static_permittivity_tensor": [[11.8, 0, 0], [0, 11.8, 0], [0, 0, 10.4]], "electronic_permittivity_tensor": [[4.27, 0, 0], [0, 4.27, 0], [0, 0, 4.15]], "born_charges_e": [{"site": "In", "mean": 3.29, "tensor": [[3.43, 0.04, 0.07], [0.07, 3.26, 0.09], [0.07, -0.09, 3.17]]}, {"site": "Ga1", "mean": 3.29, "tensor": [[3.1, -0.04, 0], [0.04, 3.1, 0], [0, 0, 3.66]]}, {"site": "Ga2", "mean": 3.28, "tensor": [[3.56, 0.15, 0], [-0.15, 3.56, 0], [0, 0, 2.72]]}, {"site": "O1", "mean": -2.19, "tensor": [[-2.03, -0.01, 0], [0.01, -2.11, 0.22], [0.02, 0.29, -2.42]]}, {"site": "O2", "mean": -2.2, "tensor": [[-2.33, 0.07, -0.11], [0.06, -2.44, 0.28], [-0.12, 0.19, -1.82]]}], "infrared_active_frequencies_cm-1": [104, 112, 148, 171, 198, 241, 247, 279, 338, 339, 349, 353, 395, 403, 438, 451, 503, 539, 603, 620], "permittivity_that_each_adds": [0.05, 0.06, 0.04, 0.02, 0.0, 0.02, 0.45, 0.2, 0.59, 1.28, 2.5, 0.43, 0.03, 0.32, 0.34, 0.61, 0.11, 0.03, 0.04, 0.02], "other_optical_frequencies_cm-1": [137, 141, 151, 180, 210, 238, 271, 316, 317, 375, 402, 442, 462, 486, 544, 591, 648, 674], "highest_polar_longitudinal_frequency_cm-1": 645}, "ground_state": {"method": "r²SCAN", "program": "dft", "energy_above_hull_meV_per_atom": 20, "magnetic_order": "none"}, "notes_on_the_results": {"notes": ["Of the 7.12 that the ions add to the mean permittivity, 2.50 comes from the vibration at 349 cm⁻¹ (kinetic energy 82% O and 11% Ga), 1.28 from that at 339 cm⁻¹ (79% O and 11% In) and 0.61 from that at 451 cm⁻¹ (91% O). The lowest vibration that adds 0.1 or more is at 247 cm⁻¹ (47% Ga, 37% In and 16% O), and adds 0.45. The polar vibrations' mean frequency, weighted by what each adds and taken over inverse squares, is 329 cm⁻¹. That leaves out those under 112 cm⁻¹, which together add only 0.05.", "The lowest optical vibration's kinetic energy is 79% In, 11% O and 10% Ga, and the highest one's 99% O.", "The structure's symmetry forbids piezoelectricity."]}, "run_times": {"this_property": ["r²SCAN DFPT Γ-point phonons, permittivity and Born charges with their ground state (20 atoms, 54 k-points, 288-point k-mesh for the field's response in a reduced basis): 15 min on 16 vCPUs (AMD EPYC)."]}}